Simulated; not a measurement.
{"property": "formation energy and charge levels of a defect in a 2D semiconductor or insulator", "host": "monolayer WSSe (Janus 2H)", "formula": "WSSe", "defect": "an adatom of S on the S face", "symbol": "S_ad", "series": ["Adatoms on the S face, in monolayer WSSe, with what is put in changing", "Monolayers with S as an adatom, with the host changing"], "method": "Plane-wave PAW DFT in our DFT code, on a free-standing monolayer that repeats only in its plane, with no symmetry and no vibrations. r²SCAN+rVV10 made 73 rough relaxations in a cell of 48 sites at one k-point, from different sites, remade bonds, random moves and net spins, and from the lowest neutral shapes among 120 relaxations in the learned potential PET-MAD and in another. r²SCAN+rVV10 relaxed the lowest few at each charge in the main cell of 108 sites at Γ, and HSE06, which has no dispersion here, relaxed the lowest few of those, and each charge's shape at the next. r²SCAN+rVV10 also tried HSE06's lowest. rev-vdW-DF2 relaxed only r²SCAN+rVV10's lowest, or failing that HSE06's. Each of these three functionals has its own lattice, which is held. Forces were brought under 0.025 eV/Å. The charges from −2 to +2 were tried. The screened hybrid is a single point on HSE06's structure. It is r²SCAN with a share of exact exchange that follows the sheet's calculated screening, from 7% at short range to 100% at long range. Spin–orbit coupling is only in the values that name it, which are single points with any moment along the normal. Each listed charge's lowest state in the main cell was tested by our DFT code's search for lower electronic states. A charged cell is corrected to a lone defect by our own form of the dielectric-slab correction (after Komsa and others, Phys. Rev. X 4, 031044), with r²SCAN+rVV10's static polarisabilities and the far atoms' potentials.", "lab_check_and_known_error": "This kind missed its lab check for levels, sites and ionisation energies, and passed it for the type of doping. The levels were measured by tunnelling in Mo and W dichalcogenides on substrates, while these sheets are free, and are themselves uncertain by 0.1 to 0.35 eV. With spin–orbit shifts added, HSE06's one-electron levels missed 21 measured depths by 0.30 eV on average (14% of the gap, against a mark of 10%), mostly by being shallower, and ordered 87% of clearly different pairs rightly. Its charge transition levels missed 12 by 0.29 eV (15%), the screened hybrid's by 0.27 (14%), and both ordered only 55% rightly. HSE06 had the measured type of doping in 24 of 26 cases, and the site, shape or spin in 10 of 14, some of them measured on thicker crystals, and two hosts' ionisation energies missed by 3% on average. Before doubtful measurements were set aside those were 25 of 29, 10 of 15 and, for three hosts, 6%. No formation energy was checked against a measurement. In r²SCAN+rVV10, and mostly in Mo and W dichalcogenides, a cell about twice as large moved formation energies and levels by 0.02 eV on average (under 1% of the mean energy or gap), though a shallow carrier's can move by 0.2. In that functional VASP repeated 49 formation energies to 0.02 eV on average (0.7% of their mean size), and 99 levels to under 0.01 eV (0.3% of the gap). In 59 cases from across this kind, a search with three times the starts found an HSE06 state that was over 0.1 eV lower (4% of a typical gap) at 10 of 195 charges, by up to 0.85 eV, though at none in a Mo or W dichalcogenide.", "definitions": "A defect counts as named while its guests stay near their sites and no other atom leaves its own by most of a bond. Other defects of the same atoms, such as swaps, weren't searched in full. Charge transition levels are thermodynamic, between the lowest shapes and spins found at each charge, and include the weakly screened energy of charging a sheet in vacuum. Of the band gaps, only the screened hybrid's and G₀W₀'s have that energy too, so a level just beyond another method's edge (a negative depth) can be inside a free sheet's gap. The screened hybrid's depths can be a few tenths of an eV too large, as its gap is mostly wider than G₀W₀'s and lacks spin–orbit coupling. A substrate or a dielectric would narrow the gap, and make donors and acceptors shallower. A carrier spreads over the cell if its mean weight on the outer half of the atoms is over 60% of that on all. A charge that is only such a carrier isn't counted, and a method that doesn't hold a charge has no value for its levels. A defect that is positive at mid-gap acts as a donor, and one that is negative as an acceptor, while a neutral one may still be a deep trap. There two charges are given where a level lies within 0.1 eV, and a neutral defect's spread carrier counts as given up. The screening length is 2π times the in-plane polarisability. One-electron levels are Kohn–Sham eigenvalues above that method's valence band, aligned by the far atoms with no charge correction. They're among the ten bands on either side of the last filled one, less those that spread over the cell. Without spin or spin–orbit coupling each holds two electrons. HSE06's solid reservoirs have r²SCAN+rVV10's cells, which are scaled to its own minimum unless they hold layers, chains or molecules. In a limit that is rich in one of the host's elements, the monolayer sets the other's, and no further compound is considered. A method in which the monolayer is unstable against its elements has no such limits. Heights count from the bent sheet, and nearest atoms are in Å from the defect's middle, with z along the normal. Moments are Hirshfeld's. A small v is a vacancy.", "notes": ["At the charge +2, HSE06 didn't hold a further hole at the defect.", "In HSE06 the level to the charge -2 lies well inside the conduction band, and isn't listed.", "In the screened hybrid the charge +1 is stable over less than 0.15 eV, which is within the method's error."], "host_values": {"vacuum": "Energies count from the mean of the two faces' vacuum levels. In HSE06 that of the S face, at positive z, lies 0.74 eV above the Se face's.", "lattice_constants_Å": {"HSE06": [3.222], "r²SCAN+rVV10": [3.234], "rev-vdW-DF2": [3.238]}, "bonds_in_HSE06_Å": {"W–S": [2.41], "W–Se": [2.52]}, "band_gap_eV": {"HSE06": 2.24, "screened hybrid": 2.76, "r²SCAN+rVV10": 1.85, "rev-vdW-DF2": 1.74, "r²SCAN+rVV10 with spin–orbit coupling": 1.58, "G₀W₀ from r²SCAN, on HSE06's structure": 2.54}, "valence_band_from_the_vacuum_eV": {"HSE06": -5.82, "screened hybrid": -6.12, "r²SCAN+rVV10": -5.67, "rev-vdW-DF2": -5.64, "r²SCAN+rVV10 with spin–orbit coupling": -5.43}, "static_screening_length_in_r²SCAN+rVV10_Å": 41.2, "formation_energy_eV_per_formula_unit": {"HSE06": -2.31, "r²SCAN+rVV10": -2.05, "rev-vdW-DF2": -1.95}}, "formation_energy_when_neutral_eV": {"from α-S": {"HSE06": 1.3, "r²SCAN+rVV10": 1.19, "rev-vdW-DF2": 1.18}}, "energy_released_as_the_free_neutral_atom_joins_the_sheet_eV": {"HSE06": 1.53, "r²SCAN+rVV10": 1.88, "rev-vdW-DF2": 1.97}, "charge_with_the_Fermi_level_at_mid_gap": {"HSE06": "0", "screened hybrid": "0", "r²SCAN+rVV10": "0", "rev-vdW-DF2": "0"}, "charges_stable_within_the_gap": {"HSE06": [0], "screened hybrid": [1, 0]}, "charge_transition_levels": [{"transition": "(+1/0)", "caution": "Some of these results are doubtful; see the notes after them.", "from_the_vacuum_eV": {"HSE06": -6.08, "screened hybrid": -6.06}, "above_the_valence_band_eV": {"HSE06": -0.26, "screened hybrid": 0.05}, "below_the_conduction_band_eV": {"HSE06": 2.5, "screened hybrid": 2.71}, "notes_on_the_results": {"caution": ["The defect overlaps its images, so this value depends on the cell's size."]}}, {"transition": "(0/-1)", "caution": "Some of these results are doubtful; see the notes after them.", "from_the_vacuum_eV": {"HSE06": -3.25, "screened hybrid": -3.34, "r²SCAN+rVV10": -3.42, "rev-vdW-DF2": -3.59, "r²SCAN+rVV10 with spin–orbit coupling": -3.44}, "above_the_valence_band_eV": {"HSE06": 2.56, "screened hybrid": 2.77, "r²SCAN+rVV10": 2.24, "rev-vdW-DF2": 2.05, "r²SCAN+rVV10 with spin–orbit coupling": 1.98}, "below_the_conduction_band_eV": {"HSE06": -0.32, "screened hybrid": -0.01, "r²SCAN+rVV10": -0.39, "rev-vdW-DF2": -0.3, "r²SCAN+rVV10 with spin–orbit coupling": -0.4}, "notes_on_the_results": {"caution": ["At the charge -1 the carrier is lower when spread over the cell in r²SCAN+rVV10, where a higher state that holds it is counted."]}}], "agreement_of_the_methods": "HSE06, r²SCAN+rVV10 and rev-vdW-DF2 agree on the sign of the formation energy from the elements, and span 0.12 eV, or 9% of the largest. HSE06, screened hybrid, r²SCAN+rVV10 and rev-vdW-DF2 agree on its charge at mid-gap. From the vacuum, the 2 functionals' (+1/0) levels span 0.02 eV, or 1% of HSE06's gap. From the vacuum, the 4 functionals' (0/-1) levels span 0.34 eV, or 15% of HSE06's gap.", "states": [{"charge": 1, "method": "HSE06", "net_spin_μB": 1, "structure": "One S lies 1.89 Å beyond the sheet's outer plane of atoms, in line with a site of S along the normal, with 1 S at 1.94 Å.", "largest_moments_μB": ["S 0.16", "W 0.07", "W 0.06"], "Bader_charges_e": ["S -0.07"], "one_electron_levels_in_the_gap_eV": {"HSE06": ["0.18: down, empty, 59% on W, 27% on S, 14% on Se"]}, "charge_correction_eV": 0.71, "nearest_atoms": ["S 0.00 0.00 3.50", "S -0.01 -0.01 1.56", "S 1.58 2.77 1.62", "S 3.19 -0.03 1.62", "S -1.65 2.76 1.61", "S 1.57 -2.82 1.61", "S -3.27 -0.03 1.62", "S -1.65 -2.83 1.62", "W 1.62 0.93 0.08"]}, {"charge": 0, "method": "HSE06", "net_spin_μB": 0, "structure": "One S lies 1.89 Å beyond the sheet's outer plane of atoms, in line with a site of S along the normal, with 1 S at 1.94 Å.", "Bader_charges_e": ["S -0.17"], "one_electron_levels_in_the_gap_eV": {"HSE06": [], "r²SCAN+rVV10 with spin–orbit coupling": []}, "nearest_atoms": ["S 0.00 0.00 3.50", "S 0.00 0.00 1.56", "S 1.61 -2.79 1.61", "S 3.22 0.00 1.61", "S 1.61 2.79 1.61", "S -1.61 -2.79 1.61", "S -1.62 2.79 1.61", "S -3.22 0.00 1.61"]}, {"charge": -1, "method": "HSE06", "net_spin_μB": 1, "structure": "One S lies 2.01 Å beyond the sheet's outer plane of atoms, in line with a site of S along the normal, with 1 S at 1.96 Å.", "largest_moments_μB": ["S 0.09", "W 0.08", "W 0.08", "Se 0.07", "W 0.07", "S 0.06"], "Bader_charges_e": ["S -0.30"], "one_electron_levels_in_the_gap_eV": {"HSE06": ["0.10 (×2): up, filled, 56% on W, 30% on S, 14% on Se", "1.92: up, filled, 48% on W, 28% on S, 24% on Se", "0.14 (×2): down, filled, 55% on W, 32% on S, 14% on Se"], "r²SCAN+rVV10 with spin–orbit coupling": ["1.48: filled"]}, "charge_correction_eV": 0.85, "nearest_atoms": ["S 0.00 0.00 3.61", "S 0.01 0.00 1.65", "S -3.20 0.01 1.60", "S -1.60 2.78 1.60", "S -1.59 -2.78 1.60", "S 1.62 2.78 1.60", "S 1.61 -2.78 1.60", "S 3.22 0.01 1.60"]}], "lowest_neutral_shapes_of_the_search": [{"method": "r²SCAN+rVV10, roughly, in the small cell", "above_the_lowest_eV": 0.0, "net_spin_μB": 0, "structure": "One S lies 1.89 Å beyond the sheet's outer plane of atoms, in line with a site of S along the normal, with 1 S at 1.94 Å."}, {"method": "r²SCAN+rVV10, roughly, in the small cell", "above_the_lowest_eV": 1.69, "net_spin_μB": 0, "structure": "One S lies 0.96 Å beyond the sheet's outer plane of atoms, with 1 S at 1.99 Å and 1 W at 2.53 Å. Of the host's atoms, these have drawn apart: S–W from 2.41 to 3.34 Å."}], "run_times": ["r²SCAN+rVV10 single point in our DFT code (48 atoms): 16 s on 4 vCPUs (AMD EPYC).", "r²SCAN+rVV10 rough relaxations of the search, up to eight in turn, in our DFT code, 12 runs (49 atoms): 248 to 2,887 s each on 4 vCPUs (AMD EPYC, Intel Xeon).", "relaxations with a learned potential, and not DFT (49 atoms): 5 s on one shared H100.", "relaxations with the learned potential PET-MAD, and not DFT (49 atoms): 96 s on 16 vCPUs (AMD EPYC).", "r²SCAN+rVV10 single point in our DFT code, 5 runs (108 to 109 atoms): 31 to 56 s each on 16 vCPUs (AMD EPYC, Intel Xeon).", "r²SCAN+rVV10 relaxation in our DFT code, 6 runs (109 atoms): 61 to 284 s each on 16 vCPUs (AMD EPYC, Intel Xeon).", "HSE06 single point in our DFT code (108 atoms): 14 s on one H200.", "HSE06 relaxation in our DFT code, 3 runs (109 atoms): 11 to 16 s each on one H200.", "HSE06 relaxation in our DFT code, 2 runs (109 atoms): 265 to 363 s each on 16 vCPUs (AMD EPYC, Intel Xeon).", "HSE06 relaxation in our DFT code, 2 runs (109 atoms): 21 to 27 s each on one H100.", "HSE06 search for a lower electronic state in our DFT code, 3 runs (109 atoms): 32 to 43 s each on one H200.", "screened hybrid single point in our DFT code (108 atoms): 34 s on one H200.", "screened hybrid single point with a search for a lower electronic state in our DFT code, 3 runs (109 atoms): 34 to 94 s each on one H200.", "rev-vdW-DF2 single point in our DFT code (108 atoms): 26 s on 16 vCPUs (AMD EPYC).", "rev-vdW-DF2 relaxation with a search for a lower electronic state in our DFT code, 4 runs (109 atoms): 65 to 176 s each on 16 vCPUs (AMD EPYC, Intel Xeon).", "r²SCAN+rVV10 search for a lower electronic state in our DFT code, 3 runs (109 atoms): 270 to 942 s each on 16 vCPUs (Intel Xeon).", "r²SCAN+rVV10 spin–orbit single point in our DFT code (108 atoms): 15 s on one H200.", "r²SCAN+rVV10 spin–orbit single point with a search for a lower electronic state in our DFT code, 2 runs (109 atoms): 19 to 32 s each on one H200.", "HSE06 search for a lower electronic state in our DFT code (109 atoms): 53 s on one H100.", "screened hybrid single point with a search for a lower electronic state in our DFT code (109 atoms): 1,330 s on 32 vCPUs (Intel Xeon).", "r²SCAN+rVV10 spin–orbit single point with a search for a lower electronic state in our DFT code (109 atoms): 356 s on 32 vCPUs (Intel Xeon)."]}